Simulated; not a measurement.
{"formula": "C16H14O6", "space_group": "Pba2", "property": "effective masses", "method": {"name": "r²SCAN+rVV10 without spin–orbit coupling or phonons, as the bare bands' conductivity masses, averaged over each edge's carriers at 300 K", "program": "The DFT code and BoltzTraP2 26.3.1"}, "notes": ["A carrier's mass is the harmonic mean over directions.", "The distance to the next band is the least at one k-point, among the states within 0.1 eV of the edge.", "A density-of-states mass gives the effective density of states at 300 K, and can lie under the conductivity mass where a band isn't parabolic.", "Coordinates of k are in the reciprocal axes of the conventional cell.", "The remaining notes are on the crystal's structure and ground state.", "In a crystal of molecules, the gap in r²SCAN+rVV10 was typically 35 to 45% narrower than by G₀W₀ in our tests."], "values": {"electron_mass_mₑ": 6.8, "electron_masses_by_direction_mₑ": {"along b": 4.9, "along c": 5.3, "along a": 22}, "electron_density_of_states_mass_mₑ": 5.6, "effective_density_of_conduction_states_at_300_K_per_cm3": 3.4e+20, "conduction_bottom_at": "zone-boundary point k = (0, 0, 0.5)", "distance_to_the_next_conduction_band_eV": 0.0, "hole_mass_mₑ": 12, "hole_masses_by_direction_mₑ": {"along b": 9.2, "along a": 14, "along c": 14}, "hole_density_of_states_mass_mₑ": 9.3, "effective_density_of_valence_states_at_300_K_per_cm3": 7.1e+20, "valence_top_at": "zone-boundary point k = (0, 0, 0.5)", "distance_to_the_next_valence_band_eV": 0.0}, "structure": {"cell": {"a": 12.258, "b": 13.88, "c": 3.723}, "sites": [["C", "4c", 0.06, 0.0039, 0], ["C", "4c", 0.0892, 0.3515, 0.1319], ["C", "4c", 0.1101, 0.0852, 0.8599], ["C", "4c", 0.1259, 0.9269, 0.114], ["C", "4c", 0.2108, 0.5131, 0.9265], ["C", "4c", 0.2229, 0.0908, 0.8218], ["C", "4c", 0.2356, 0.6769, 0.656], ["C", "4c", 0.2412, 0.9323, 0.0722], ["H", "4c", 0.0496, 0.4097, 0.2813], ["H", "4c", 0.0603, 0.2824, 0.2317], ["H", "4c", 0.06, 0.1442, 0.765], ["H", "4c", 0.0689, 0.3579, 0.8475], ["H", "4c", 0.1251, 0.7982, 0.3535], ["H", "4c", 0.1233, 0.5187, 0.8912], ["H", "4c", 0.2014, 0.2309, 0.5944], ["O", "4c", 0.0776, 0.8505, 0.2577], ["O", "4c", 0.1398, 0.6939, 0.5776], ["O", "4c", 0.2044, 0.3527, 0.1855]], "relaxed_in": "r²SCAN+rVV10", "starting_structure": "a measured one from the Crystallography Open Database"}, "ground_state": {"method": "r²SCAN+rVV10", "program": "dft", "energy_above_hull_meV_per_atom": 246, "magnetic_order": "none"}, "notes_on_the_results": {"notes": ["The interpolation failed our checks on a uniform k-mesh of 108 points, so these masses are from one of 264, with any finer points near the band edges.", "The remaining notes are on the crystal's structure and ground state.", "Its volume ends 6% smaller than in the measured structure from which it began. The calculation leaves out thermal and zero-point expansion."], "on_the_method": {"known_error": "We have no test on crystals of molecules or on bands as narrow as its electrons' and holes', whose masses depend strongly on the functional, and whose real carriers often hop as small polarons."}}, "run_times": {"this_property": ["r²SCAN+rVV10 single point with band energies, 13 runs (72 atoms, 20 k-points): from 7 s (bands at 1 k-point) to 3.0 min (bands at 320 k-points) on 16 vCPUs, summing to 17 min.", "BoltzTraP2, band interpolation and Boltzmann transport, 2 runs (72 atoms, 10 bands): 3 s (131 irreducible k-points) and 29 s (643 irreducible k-points) on 4 vCPUs (AMD EPYC).", "Together these used 4.4 vCPU-hours."]}}